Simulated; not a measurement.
{"film": "amorphous Ga–Zn oxide (Ga:Zn = 1:5)", "defect": "one added H", "method": "Plane-wave PAW DFT in VASP 6.6.1, with the potentials In_d, Ga_d_GW, Zn, O and H, at 450 eV, in a periodic amorphous cell of about 72 metal atoms, made self-consistent at the one k-point (¼, ¼, ¼). Each run begins with a rough one in PBEsol, which in a charged cell gives a BRMIX warning, as it starts from neutral atoms. Every run is a single point at a structure that r²SCAN relaxed in our DFT code, in a cell that a learned potential had quenched. A defect's structure is a minimum from a search about one site. It needn't be the lowest there, nor its charge the stable one. The cell has one defect for about 100 O, and a uniform background cancels any charge. Its O are matched to the perfect film's by the least movement, which also names any vacant site, and a distance from the defect is from the nearest of that site and its H. r²SCAN and LAK are meta-GGAs, and HSE06 is a screened hybrid. A quadrupole coupling, as NMR sees it, is C_Q = eQV_zz/h, where V_zz is the largest principal value in size of the electric field gradient at the nucleus, with the atoms at rest and no spin. η is that tensor's asymmetry, from 0 to 1, and near 1 the sign of C_Q means little. Q is 2.85783 for ²H, −25.58 for ¹⁷O, 772 for ¹¹⁵In, 107 for ⁷¹Ga and 122 for ⁶⁷Zn, in mb (Pyykkö, Mol. Phys. 116, 1328, 2018), the last good to 8%. The cores are frozen, so their polarisation is left out. The atoms described are any H, any hydroxyl's O, the nearest metal to any H on metal and, where electrons are trapped, the nearby metal or pair of metals whose spheres gain most s electrons in r²SCAN. Beside an H, those must also match the metals that hold the electrons in our DFT code. If that leaves no O or no metal, the most changed one is added, which is that within 4 Å whose 1s level the defect moves most, up or down. In, Ga and Zn count as bonded to O within 2.65, 2.35 and 2.5 Å, and to H within 2.45, 2.2 and 2.25, and H to O within 1.3.", "film's_making": "The film is modelled by 7 cubic, periodic and stoichiometric cells of 150 atoms, with no surface and no hydrogen of their own. A learned potential cooled each from a melt, at 30 K/ps from 1,900 to 700 K, at no pressure. Most compositions were cooled more slowly, but those like this one then tend to crystallise. 1 more of this film's cells was dropped for beginning to crystallise. r²SCAN relaxed the cells to zero pressure, though a cube keeps a shear stress of about 1 GPa, and aged them: it put a vacancy (neutral, and +2) or a proton at each O, or a hydride beside each metal atom, relaxed, undid that and relaxed again, and kept any form that was over 0.04 eV lower with no O–O or metal–metal bond. A wider search can still find lower ones. A sputtered or ALD film isn't made so, and its structure may differ.", "known_errors": "Against PySCF's r²SCAN with all electrons in 11 small molecules, the gradients at In, Ga and Zn were on average 10 to 12% too small with the usual potentials, and 2 to 4% with semicore ones, which free the next s and p shells. With either they were about 4% too small at O, and 3% too large at H. In four cells of amorphous InGaZnO₄, semicore potentials raised In's by 10%, Ga's by 9% and Zn's by 4%. No value here is corrected for that. In five defects' cells with the usual potentials, a cutoff of 600 eV or four k-points moved an element's in r²SCAN by under 1% on average. No larger cell was tried, and no second code has repeated a film.", "lab_check": "Against seven measured couplings of Zn, Ga and O in crystalline oxides and hydroxides, r²SCAN's median miss was 20%, which misses our bar of 15%, LAK's 20% and HSE06's 18%. r²SCAN's were 20 to 26% too small at three Ga, 43% at the one Zn, and up to 17% too large at three O. With semicore potentials, which we tried afterwards, its median miss was 18%. We found none at In or H, or in a film.", "series": "Quadrupole couplings: added H atoms in amorphous Ga–Zn oxide (Ga:Zn = 1:5)", "cell": {"name": "cell 1, site 130", "atoms_with_no_defect": "Ga12 Zn60 O78", "side_Å": 12.43, "film's_density_g/cm³": 5.27}, "charge": "−1", "hydrogen_is": "H on metal", "atoms_within_4_Å_of_the_defect_or_described_below,_by_their_numbers_in_this_cell,_xyz_in_Å": "H 150: 0.00 0.00 0.00; Zn 71: -1.42 0.10 -0.65; Zn 69: 2.27 -0.70 -1.37; O 92: 2.67 0.63 0.15; Zn 38: 2.02 0.25 1.91; O 146: -1.65 2.32 -0.10; O 113: 0.51 1.40 2.47; O 131: 1.64 0.80 -2.34; Zn 20: -0.09 2.75 1.21; O 116: -2.62 -1.46 -0.71; Zn 15: 2.11 2.14 -1.00; O 134: -1.73 0.13 -2.65; O 81: -1.23 -1.38 2.66; Zn 33: -0.10 0.98 -3.16; Ga 1: 0.18 -2.48 2.27; O 135: 1.81 -1.64 2.33; O 114: -0.25 -3.37 0.70; Zn 19: -0.89 0.41 3.32; Zn 36: -1.65 -1.83 -2.53; O 102: 0.64 3.46 -0.55; O 142: 0.14 -2.59 -2.55; Zn 57: 0.85 -3.45 -0.97; O 139: 2.56 -2.54 -0.93; Zn 23: -2.28 -3.13 0.26; Ga 10: -0.99 3.50 -1.46", "about_this_form": ["This form came from a search for H on metal, which usually isn't the lowest at this charge: in r²SCAN a hydroxyl beside a metal–metal bond is often lower.", "The film doesn't go back once this defect is undone, so its changes include a lasting rearrangement."], "nuclei": [{"nucleus": "²H of atom 150", "is": "an H on metal", "neighbours_(and_how_many_O_each_metal_has)": "Zn at 1.56 Å (3 O); nearest O at 2.75 and 2.85 Å", "C_Q_MHz": {"r²SCAN": 0.066, "LAK": 0.069, "HSE06": 0.067}, "η": {"r²SCAN": 0.03, "LAK": 0.03, "HSE06": 0.03}}, {"nucleus": "¹⁷O of atom 146", "is": "the most changed O within 4 Å", "neighbours_(and_how_many_O_each_metal_has)": "Ga at 1.82 Å (4 O), Ga at 1.92 Å (4 O), Zn at 2.08 Å (4 O), Zn at 2.30 Å (3 O)", "from_the_defect_Å": 2.85, "in_the_perfect_film": "Ga at 1.84 Å (4 O), Ga at 1.97 Å (4 O), Zn at 2.12 Å (4 O), Zn at 2.13 Å (4 O)", "moved_from_there_Å": 0.03, "in_the_perfect_film_in_r²SCAN": {"C_Q_MHz": 0.7, "η": 0.86}, "C_Q_MHz": {"r²SCAN": 1.54, "LAK": 1.4, "HSE06": 1.66}, "η": {"r²SCAN": 0.37, "LAK": 0.3, "HSE06": 0.4}}, {"nucleus": "⁶⁷Zn of atom 71", "is": "the nearest metal to an H on metal", "neighbours": "O at 1.97, 2.03 and 2.30 Å; H at 1.56 Å; nearest metal Zn at 2.70 Å", "from_the_defect_Å": 1.56, "in_the_perfect_film": "O at 1.94, 2.00, 2.12 and 2.15 Å; nearest metal Zn at 2.82 Å", "moved_from_there_Å": 1.36, "in_the_perfect_film_in_r²SCAN": {"C_Q_MHz": 20.9, "η": 0.49}, "C_Q_MHz": {"r²SCAN": -34.0, "LAK": -34.2, "HSE06": -35.5}, "η": {"r²SCAN": 0.79, "LAK": 0.8, "HSE06": 0.76}}], "other_atoms_within_4_Å": {"columns": "the atom (and its neighbours), its distance from the defect in Å, C_Q in MHz in the perfect film in r²SCAN, the same here in r²SCAN, LAK and HSE06, and η here in r²SCAN", "rows": ["Zn 69 (4 O) 2.75 -32.9 -32.6 -32.8 -34.3 0.42", "O 92 (GaZn3) 2.75 2.08 2.30 2.22 2.33 0.26", "Zn 38 (4 O) 2.79 15.3 18.3 18.7 18.7 0.59", "O 113 (Zn4) 2.89 2.82 2.75 2.66 2.78 0.72", "O 131 (Zn4) 2.96 -1.25 -1.36 -1.38 -1.35 0.10", "Zn 20 (4 O) 3.00 34.4 32.3 32.8 32.7 0.17", "O 116 (Zn4) 3.08 -3.89 -1.72 -1.69 -1.70 0.85", "Zn 15 (4 O) 3.16 -21.1 -20.9 -21.2 -21.8 0.30", "O 134 (Zn4) 3.17 1.40 -1.40 -1.29 -1.49 0.37", "O 81 (GaZn3, was GaZn2) 3.23 3.90 -3.91 -3.75 -4.04 0.95", "Zn 33 (4 O) 3.31 -18.9 -21.2 -21.4 -22.2 0.24", "Ga 1 (4 O) 3.37 13.6 15.5 15.7 16.2 0.53", "O 135 (GaZn3) 3.37 -2.95 -2.76 -2.61 -2.90 0.20", "O 114 (GaZn3) 3.46 -3.05 -3.27 -3.10 -3.40 0.54", "Zn 19 (4 O) 3.46 18.1 17.6 17.8 18.1 0.94", "Zn 36 (4 O) 3.53 -16.5 17.2 17.6 17.6 0.66", "O 102 (GaZn3) 3.56 2.51 -2.55 -2.50 -2.59 0.83", "O 142 (Zn3) 3.64 4.53 4.40 4.20 4.53 0.47", "Zn 57 (4 O) 3.68 21.1 21.0 21.3 21.6 0.24", "O 139 (Zn4) 3.73 0.49 0.85 -0.84 0.89 0.84", "Zn 23 (4 O) 3.88 12.7 15.5 15.7 15.9 0.50", "Ga 10 (4 O) 3.92 26.7 22.7 22.8 23.8 0.26"]}, "run_times": ["r²SCAN ground state, with core levels and field gradients, in VASP, 2 runs (150 to 151 atoms): 291 to 464 s each on 16 vCPUs (AMD EPYC, Intel Xeon).", "LAK ground state, with core levels and field gradients, in VASP (151 atoms): 353 s on 16 vCPUs (Intel Xeon).", "HSE06 ground state, with core levels and field gradients, in VASP (151 atoms): 1,758 s on 16 vCPUs (Intel Xeon)."]}